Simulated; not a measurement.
{"formula": "Y2AgZn5", "space_group": "Cmcm", "property": "plasma frequency and Fermi velocity", "method": {"name": "r²SCAN", "program": "The DFT code and BoltzTraP2 26.3.1", "known_error": "In our tests on 28 metals, its plasma frequencies missed the measured ones by 13% in the median and were mostly too high, most of all in the magnets Fe and FeSn, at 1.7 and 2.6 times the measured."}, "notes": ["BoltzTraP2 interpolated the bands from 2208 irreducible k-points. The sums over the Fermi surface are at 300 K, without spin–orbit coupling. The plasma frequency is Drude's, unscreened. All electrons are taken to have one mean free path λ, which isn't calculated. Correlations that make electrons heavier are left out."], "values": {"plasma_frequency_eV": 3.76, "rms_fermi_velocity_1e5_m_per_s": 4.55, "resistivity_times_mean_free_path_1e-16_ohm_m2": 17.0, "lowest_plasma_frequency_eV": 2.54, "highest_plasma_frequency_eV": 4.75, "resistivity_times_mean_free_path_along_best_axis_1e-16_ohm_m2": 11.0, "resistivity_times_mean_free_path_along_worst_axis_1e-16_ohm_m2": 34.0}, "structure": {"cell": {"a": 4.227, "b": 16.037, "c": 8.949}, "sites": [["Y", "4a", 0, 0, 0], ["Y", "4c", 0, 0.1976, 0.25], ["Ag", "4c", 0, 0.5521, 0.25], ["Zn", "4c", 0, 0.393, 0.25], ["Zn", "8f", 0, 0.1873, 0.6087], ["Zn", "8f", 0, 0.3481, 0.5198]], "relaxed_in": "r²SCAN", "starting_structure": "a calculated one from the Alexandria database"}, "ground_state": {"method": "r²SCAN", "program": "dft", "energy_above_hull_meV_per_atom": 38, "magnetic_order": "none"}, "notes_on_the_results": {"notes": ["The plasma frequency is 4.75 eV along a, 3.66 along c and 2.54 along b, with a root mean square of 3.76. On their own k-mesh, these sums have 0.49 states per eV and atom at the Fermi level.", "The resistivity times λ is 11.0 × 10⁻¹⁶ Ω m² along a, 17.9 along c and 34.0 along b, with a harmonic mean of 17.0."]}, "run_times": {"this_property": ["r²SCAN single point with band energies, 10 runs (16 atoms, 160 k-points): from 9 s (bands at 64 k-points) to 75 s (bands at 320 k-points) on 16 vCPUs, summing to 7.1 min.", "BoltzTraP2, band interpolation and Boltzmann transport, 5 runs (16 atoms, 11 bands): from 4 s (133 irreducible k-points) to 31 s (2,208 irreducible k-points) on 4 vCPUs (AMD EPYC), summing to 54 s.", "Together these used 2.0 vCPU-hours."]}}